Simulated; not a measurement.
{"material": "amorphous SiO₂/largely crystalline HfO₂ with an oxide layer of 75% Sn and 25% Ca", "family": "dipole layers between amorphous silica and largely crystalline hafnia", "design": {"dopant": "Ca", "codopant": "Sn", "share": 75}, "added_cations_1e14_per_cm2": {"Ca": 1.81, "Sn": 5.44}, "method": "Learned potentials made this structure. NEP89 quenched the two films, and PET-MAD relaxed them, and then, with every mass set to 25 u, melted the middle of the stack at 5000 K, held it at 3200 K for 4.5 ps, cooled it to 1400 K in 9 ps and then to 100 K, and relaxed it. r²SCAN at 500 eV (PAW, Γ point, dipole correction) then relaxed it for up to 12 steps, towards 0.12 eV/Å. Atoms tagged 0 stayed where the potentials put them, and those tagged 2 moved as one body. The undoped stacks' and crystalline oxides' values were calculated beforehand in the DFT code, with the same PAW files. A threshold shift is the vacuum step of a blank, which is the same stack with a layer of HfO₂, less this stack's.", "check_against_measurements": "This method missed its check: for six elements, differences between mean shifts were 0.32 V off, where 0.25 was allowed and predicting no change gives 0.44. That supports a large change's direction, and not its size. The other quantities are unchecked. No measured shift was compared for Ca. No measured shift was compared for Sn.", "limits": "There is no silicon channel, gate metal or fixed charge, and the layer was put at the interface by hand. The potentials have no explicit long-range electrostatics. PET-MAD's energies favour large dipoles more than r²SCAN's do, so it probably exaggerates differences between layers. The slab's free faces can set its gap. The melt's height is fixed by an assumed volume for each oxide, which the added thickness mostly repeats.", "note": "This is one small glass. Its step scatters from glass to glass by 0.6 to 1.2 V, depending on the layer, so only the mean of many is a prediction. A state's shares are as the DFT code divides it among the atoms, and another division would give other shares.", "zero_of_the_shifts": "The blank only adds HfO₂ to HfO₂, which should shift nothing, yet its vacuum step lies 0.26 ± 0.05 V from that of the stack with no layer, for an unknown cause. So the zero of these shifts is unsure by about that much, and those from the blank were mostly more negative than the measured ones. This layer's mean shift is negative from the blank and positive from the stack with no layer, so the calculation doesn't show which way it moves a threshold.", "threshold_shift_of_all_cells_V": {"mean": -0.205, "standard_error": 0.081, "cells": 120, "mean_from_the_stack_with_no_layer": 0.043}, "r2SCAN": {"vacuum_step_hafnia_less_silica_eV": -3.944, "slab_gap_eV": 0.839, "highest_filled_state_shares": {"O": 0.95, "Si": 0.05, "Hf": 0.0, "Sn": 0.0, "Ca": 0.0}, "lowest_empty_state_shares": {"O": 0.48, "Si": 0.0, "Hf": 0.46, "Sn": 0.05, "Ca": 0.0}, "threshold_shift_V": 3.148, "largest_force_left_eV_per_angstrom": 0.06, "dopants": {"Ca": {"effective_coordination_number": 4.33, "oxygen_bond_angstrom": 2.334, "share_of_its_oxygens_on_Si": 0.22, "share_of_its_oxygens_on_Hf": 0.67}, "Sn": {"effective_coordination_number": 4.94, "oxygen_bond_angstrom": 2.028, "share_of_its_oxygens_on_Si": 0.38, "share_of_its_oxygens_on_Hf": 0.55}}, "Si_O_Si_bridges": 41, "oxygens_on_one_Si": 15, "O_O_bonds": 0}, "structure_from_the_learned_potentials": {"cell_angstrom": [10.5, 10.5, 29.0], "elements": "O Si O O Si O O O Si O O O Si Si O O Si O O Si Si Si O O O O O O O Si Si O O Si O Si Si O Si O O O O O O O Si O O Si O Si O Si O Si O O O Si O O O Si O O Si Si O O O O O O Hf O O Hf O Hf O Hf O O Hf O O O O O O Hf O O Hf Hf O O Hf O Hf O O O O O O Hf Hf Hf O Hf O Hf Hf O Hf O O O O Hf O O O Hf Hf O O Hf O O O Hf O O Hf O O O Hf O O O O Sn O O Ca Ca O O O Sn Sn O O O O Sn Sn O Sn O O O", "tags": "1110100111100111100000000110110111001101000010001111101001101001000010112221222212112121221121211111221121111122211211221122122112221211122212211111111111111111111111", "positions_angstrom": [[8.448, 6.985, 12.845], [0.003, 10.306, 11.099], [5.964, 6.146, 9.128], [5.727, 4.44, 7.258], [4.296, 8.591, 11.56], [9.86, 3.636, 5.858], [4.069, 10.345, 7.596], [9.518, 9.136, 10.414], [1.936, 3.073, 13.083], [6.844, 3.732, 9.521], [7.819, 7.466, 10.318], [3.89, 1.062, 5.254], [5.192, 7.603, 6.042], [4.276, 9.803, 16.804], [0.826, 3.816, 12.172], [3.211, 5.848, 9.104], [1.598, 6.019, 9.205], [2.062, 2.992, 5.606], [9.553, 6.292, 6.016], [6.739, 4.906, 8.415], [4.602, 10.347, 6.051], [10.162, 10.208, 6.484], [0.714, 2.523, 7.794], [4.682, 3.587, 5.17], [3.867, 2.398, 7.512], [9.522, 0.365, 12.247], [4.862, 2.325, 11.578], [0.279, 1.008, 5.686], [8.469, 1.765, 8.589], [8.443, 8.577, 9.287], [3.622, 2.554, 5.893], [1.042, 7.134, 10.247], [3.127, 4.134, 13.409], [8.226, 1.33, 12.48], [6.201, 0.14, 6.219], [4.479, 6.776, 8.886], [1.667, 8.479, 12.938], [0.647, 0.753, 10.03], [4.22, 1.172, 8.538], [3.27, 1.215, 9.811], [7.399, 4.626, 5.282], [4.439, 8.884, 5.344], [8.222, 4.952, 7.729], [5.248, 6.187, 5.247], [8.906, 2.531, 13.362], [1.017, 6.368, 7.723], [5.783, 4.693, 5.665], [9.318, 7.638, 8.351], [1.174, 4.572, 9.692], [0.08, 4.031, 10.746], [4.122, 10.192, 11.663], [3.685, 1.238, 11.39], [6.158, 4.681, 17.787], [8.778, 4.847, 6.182], [7.513, 1.691, 11.087], [7.301, 9.563, 6.721], [8.658, 9.953, 5.943], [2.428, 1.717, 12.306], [5.725, 5.096, 12.142], [10.303, 7.266, 7.107], [1.548, 2.4, 18.549], [10.142, 0.188, 8.038], [4.367, 7.405, 7.412], [7.194, 2.116, 9.517], [7.586, 9.566, 8.324], [0.325, 8.695, 6.453], [10.347, 1.604, 8.805], [0.586, 2.57, 6.178], [9.982, 2.754, 10.061], [6.732, 8.081, 6.319], [5.8, 1.361, 9.012], [4.362, 7.962, 10.039], [8.787, 9.446, 21.816], [5.288, 6.723, 22.015], [1.789, 8.197, 23.401], [0.173, 0.677, 16.269], [3.53, 1.802, 23.825], [0.034, 0.361, 22.295], [5.281, 4.194, 21.818], [0.035, 5.61, 22.302], [10.453, 7.731, 19.813], [5.29, 8.197, 23.405], [6.9, 2.792, 19.762], [0.061, 10.482, 20.181], [7.036, 0.359, 22.302], [5.292, 7.34, 18.244], [7.034, 1.799, 23.83], [7.012, 5.323, 20.139], [0.038, 9.492, 23.768], [1.786, 6.723, 22.013], [5.7, 8.218, 12.264], [8.632, 4.047, 19.77], [1.784, 1.473, 22.009], [7.47, 6.243, 16.07], [8.782, 2.946, 23.406], [5.3, 8.768, 19.747], [8.742, 10.434, 18.169], [1.694, 5.826, 18.272], [7.431, 4.246, 16.147], [3.134, 0.529, 16.624], [1.782, 2.945, 23.402], [7.041, 9.493, 23.778], [8.827, 5.166, 18.092], [6.993, 0.01, 20.044], [3.537, 7.053, 23.825], [5.544, 9.974, 15.85], [3.956, 2.421, 19.827], [5.226, 4.046, 19.584], [0.064, 0.981, 18.284], [7.269, 1.366, 18.403], [0.034, 1.798, 23.826], [3.536, 5.61, 22.3], [8.787, 6.724, 22.014], [1.552, 8.865, 19.894], [2.011, 4.254, 19.516], [8.785, 1.476, 22.012], [10.331, 6.563, 18.142], [7.926, 2.064, 16.341], [3.54, 9.495, 23.776], [0.039, 7.051, 23.829], [1.179, 2.655, 14.462], [8.64, 9.11, 19.69], [5.293, 9.444, 21.82], [5.286, 1.472, 22.016], [1.694, 9.36, 14.284], [8.789, 8.197, 23.402], [7.035, 5.608, 22.303], [0.04, 4.923, 20.071], [9.401, 4.248, 15.536], [3.535, 0.359, 22.299], [7.025, 4.241, 23.779], [1.792, 9.444, 21.815], [3.104, 7.92, 12.46], [5.282, 2.947, 23.404], [3.631, 5.266, 20.214], [0.384, 7.598, 16.468], [6.171, 1.254, 15.148], [8.776, 4.196, 21.821], [7.039, 7.049, 23.83], [1.782, 4.194, 21.819], [9.852, 2.379, 15.039], [0.027, 4.241, 23.775], [3.531, 4.244, 23.776], [8.644, 7.799, 18.071], [9.433, 5.164, 11.016], [1.403, 9.395, 16.176], [3.39, 8.283, 20.036], [1.173, 9.467, 11.773], [3.644, 6.253, 17.185], [9.492, 6.515, 14.767], [9.173, 2.387, 18.771], [5.584, 1.903, 17.338], [6.388, 3.693, 14.637], [6.771, 6.659, 11.864], [7.09, 6.534, 18.132], [3.585, 4.044, 17.941], [0.535, 7.299, 13.092], [4.78, 10.071, 18.35], [4.599, 1.911, 14.338], [4.988, 3.527, 13.137], [3.591, 2.025, 17.874], [3.29, 8.512, 16.565], [9.906, 7.034, 11.393], [7.211, 0.684, 13.572], [1.355, 9.781, 18.164], [7.089, 7.907, 20.024]]}, "structure_after_r2SCAN": {"cell_angstrom": [10.5, 10.5, 29.0], "elements": "O Si O O Si O O O Si O O O Si Si O O Si O O Si Si Si O O O O O O O Si Si O O Si O Si Si O Si O O O O O O O Si O O Si O Si O Si O Si O O O Si O O O Si O O Si Si O O O O O O Hf O O Hf O Hf O Hf O O Hf O O O O O O Hf O O Hf Hf O O Hf O Hf O O O O O O Hf Hf Hf O Hf O Hf Hf O Hf O O O O Hf O O O Hf Hf O O Hf O O O Hf O O Hf O O O Hf O O O O Sn O O Ca Ca O O O Sn Sn O O O O Sn Sn O Sn O O O", "tags": "1110100111100111100000000110110111001101000010001111101001101001000010112221222212112121221121211111221121111122211211221122122112221211122212211111111111111111111111", "positions_angstrom": [[8.446, 6.989, 12.777], [0.061, 10.305, 11.054], [5.959, 6.13, 9.165], [5.727, 4.44, 7.258], [4.325, 8.584, 11.549], [9.86, 3.636, 5.858], [4.069, 10.345, 7.596], [9.543, 9.139, 10.413], [1.992, 3.125, 13.033], [6.846, 3.725, 9.52], [7.826, 7.49, 10.279], [3.89, 1.062, 5.254], [5.192, 7.603, 6.042], [4.4, 9.837, 16.7], [0.872, 3.874, 12.153], [3.22, 5.845, 9.128], [1.607, 6.008, 9.188], [2.062, 2.992, 5.606], [9.553, 6.292, 6.016], [6.739, 4.906, 8.415], [4.602, 10.347, 6.051], [10.162, 10.208, 6.484], [0.714, 2.523, 7.794], [4.682, 3.587, 5.17], [3.867, 2.398, 7.512], [9.61, 0.37, 12.235], [4.929, 2.281, 11.583], [0.279, 1.008, 5.686], [8.491, 1.789, 8.551], [8.465, 8.603, 9.265], [3.622, 2.554, 5.893], [1.065, 7.119, 10.245], [3.195, 4.171, 13.364], [8.317, 1.353, 12.391], [6.201, 0.14, 6.219], [4.479, 6.776, 8.886], [1.71, 8.463, 12.852], [0.699, 0.755, 9.998], [4.22, 1.172, 8.538], [3.293, 1.204, 9.828], [7.399, 4.626, 5.282], [4.439, 8.884, 5.344], [8.222, 4.952, 7.729], [5.248, 6.187, 5.247], [8.996, 2.59, 13.236], [1.017, 6.368, 7.723], [5.783, 4.693, 5.665], [9.318, 7.638, 8.351], [1.172, 4.558, 9.658], [0.091, 4.029, 10.725], [4.129, 10.178, 11.7], [3.723, 1.223, 11.389], [6.269, 4.723, 17.701], [8.778, 4.847, 6.182], [7.545, 1.64, 11.028], [7.301, 9.563, 6.721], [8.658, 9.953, 5.943], [2.478, 1.752, 12.3], [5.792, 5.118, 12.204], [10.303, 7.266, 7.107], [1.677, 2.441, 18.408], [10.142, 0.188, 8.038], [4.367, 7.405, 7.412], [7.208, 2.113, 9.464], [7.586, 9.566, 8.324], [0.325, 8.695, 6.453], [10.347, 1.604, 8.805], [0.586, 2.57, 6.178], [9.988, 2.726, 10.109], [6.732, 8.081, 6.319], [5.805, 1.356, 9.001], [4.4, 7.976, 10.03], [8.939, 9.424, 21.694], [5.44, 6.701, 21.893], [1.941, 8.175, 23.279], [0.287, 0.688, 16.17], [3.682, 1.78, 23.703], [0.186, 0.339, 22.173], [5.433, 4.172, 21.696], [0.187, 5.588, 22.18], [10.615, 7.738, 19.672], [5.442, 8.175, 23.283], [7.047, 2.798, 19.65], [0.224, 10.486, 20.065], [7.188, 0.337, 22.18], [5.423, 7.383, 18.116], [7.186, 1.777, 23.708], [7.154, 5.318, 20.038], [0.19, 9.47, 23.646], [1.938, 6.701, 21.891], [5.717, 8.211, 12.281], [8.779, 4.052, 19.646], [1.936, 1.451, 21.887], [7.541, 6.273, 15.981], [8.934, 2.924, 23.284], [5.448, 8.793, 19.612], [8.888, 10.439, 18.059], [1.849, 5.863, 18.156], [7.55, 4.274, 16.046], [3.265, 0.562, 16.504], [1.934, 2.923, 23.28], [7.193, 9.471, 23.656], [8.959, 5.165, 17.974], [7.142, 0.002, 19.935], [3.689, 7.031, 23.703], [5.694, 10.006, 15.786], [4.068, 2.419, 19.691], [5.366, 4.026, 19.457], [0.205, 0.997, 18.161], [7.417, 1.382, 18.288], [0.186, 1.776, 23.704], [3.688, 5.588, 22.178], [8.939, 6.702, 21.892], [1.705, 8.875, 19.756], [2.153, 4.281, 19.381], [8.937, 1.454, 21.89], [10.47, 6.561, 18.007], [8.049, 2.107, 16.291], [3.692, 9.473, 23.654], [0.191, 7.029, 23.707], [1.264, 2.714, 14.438], [8.796, 9.106, 19.56], [5.445, 9.422, 21.698], [5.438, 1.45, 21.894], [1.803, 9.372, 14.189], [8.941, 8.175, 23.28], [7.187, 5.586, 22.181], [0.188, 4.93, 19.965], [9.483, 4.288, 15.413], [3.687, 0.337, 22.177], [7.177, 4.219, 23.657], [1.944, 9.422, 21.693], [3.138, 7.863, 12.423], [5.434, 2.925, 23.282], [3.78, 5.261, 20.101], [0.514, 7.632, 16.388], [6.269, 1.314, 15.073], [8.928, 4.174, 21.699], [7.191, 7.027, 23.708], [1.934, 4.172, 21.697], [9.925, 2.41, 14.907], [0.179, 4.219, 23.653], [3.683, 4.222, 23.654], [8.78, 7.797, 17.959], [9.448, 5.168, 10.994], [1.526, 9.424, 16.06], [3.547, 8.322, 19.941], [1.247, 9.471, 11.706], [3.794, 6.281, 16.993], [9.518, 6.6, 14.65], [9.323, 2.382, 18.696], [5.709, 1.957, 17.271], [6.48, 3.653, 14.586], [6.776, 6.682, 11.77], [7.211, 6.553, 18.019], [3.719, 4.073, 17.817], [0.54, 7.336, 13.036], [4.889, 10.113, 18.255], [4.653, 1.948, 14.346], [5.036, 3.529, 13.082], [3.709, 2.068, 17.723], [3.412, 8.552, 16.468], [9.903, 7.043, 11.319], [7.327, 0.741, 13.536], [1.504, 9.812, 18.046], [7.235, 7.91, 19.904]]}, "run_times": ["melt and quench of 2 cells with the learned potential PET-MAD, 64 runs (166 atoms): 2,030 to 5,473 s each on 4 vCPUs (AMD EPYC, Intel Xeon).", "r²SCAN relaxation, 126 runs (166 atoms): 122 to 878 s each on 16 vCPUs (AMD EPYC, Intel Xeon).", "HSE06 single point, 4 runs (166 atoms): 543 to 712 s each on 16 vCPUs (AMD EPYC, Intel Xeon)."]}